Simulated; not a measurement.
{"material": "Nb3Te", "space_group": "Pm-3n (223)", "method": "Plane-wave PAW DFT in our DFT code, on a perfect, fully ordered crystal, which may really be disordered, or stable only at another pressure or temperature. The main method, r²SCAN, relaxed it at 0 K within its space group, and searched its primitive cell for a lower electronic or magnetic state. Its Fermi surface is in r²SCAN, PBEsol, LAK (the meta-GGA of Lebeda, Aschebrock and Kümmel), HSE06 and r²SCAN with spin–orbit coupling, all from that structure and any moments, with no further search. Spin–orbit coupling is left out unless it's named. The interpolated bands were cut into sheets at a row of energies, for a thermal mean at 295 K, and Chambers's formula was summed over the electrons' semiclassical orbits on them, without magnetic breakdown. Except in any section on phonons, the scattering isn't calculated. Every state is assumed to have either the same mean free path λ or the same relaxation time, whose size then cancels from the weak-field Hall coefficient. In PBEsol the sheets are the program's coarser ones, since the run with the usual ones failed. The Hall tensors for assumed scattering in PBEsol, at 295 K, and any bands' parts of them, come instead from further runs, in which our own code summed the weak-field limit of Chambers's formula over the sheets' triangles, with no orbits. Those sheets were cut at the usual accuracy, though in PBEsol without the program's optional refinement.", "definitions": "The Hall tensor R is that of E = (R B) × J, and is negative for electrons. Its mean is a third of its trace. The Hall density is 1/|eR|, from that mean, and counts the carriers only for a single round pocket. ρλ is the resistivity times an equal path, and its mean is that of the mean conductivity. The Hall mobility is the size of the mean R over the mean resistivity, so in an anisotropic metal it mixes directions. It's left out where the anisotropy is extreme, or puts it above the mobility for every choice of axes. The ballistic conductance is per area of the named plane. x lies along a, y in the plane of a and b, and z at right angles to both.", "tests": "Our tests, as shares of a Hall tensor's largest component (or of 0.5e-10 m³/C, if that is more), for assumed scattering: in the main method, finer meshes and sheets moved about 4,000 metals' tensors at 0 K by a median 0.3%, about one in 100 by over 10%, and the worst by 56%. Our own sum over the triangles stands in for the orbits where the usual sheets failed, where ρλ differs over tenfold between directions, or where the tensors at 0 and 295 K lie very far apart. In PBEsol, VASP with BoltzTraP2 repeated 131 cells of up to 8 atoms within a median 2.5% for equal paths and 5% for equal times, though a tenth were over about 20% off, and the worst 73%. The finer settings moved the mean transverse magnetoresistance at 100 T nm by a median 0.3% of itself and up to 20%, where it's over 0.001%. HSE06's k-mesh is twice as coarse as the others', and neither it nor the phonons' meshes were tested.", "lab_check": "Our Hall coefficients missed their lab check, which was fixed beforehand for equal paths. In 15 nonmagnetic compounds at room temperature, two of them silicides and none an aluminide, the main method's differed from the measured ones by a median 59%, with one sign wrong, and 5 of 14 elements' signs were wrong too. For equal times the compounds' differed by 57%, with no sign wrong. With the phonons' own scattering they differed by 39%, with no sign wrong, in the 14 that gave a value. Most of the measurements are of films or were read off figures, and three doubtful ones were left out. Other studies of three of our worst misses, which we looked for only afterwards, differ from those used by up to tenfold and lie nearer to ours, so these figures may overstate our errors up to twofold.", "series": ["The Nb–Te system: Hall coefficients", "Crystals in Pm-3n with 6 Nb and 2 X in the primitive cell: Hall coefficients"], "doubts": ["Some of these results are doubtful; see the notes after them."], "with_the_phonons'_scattering": "Its phonons weren't calculated, so its stability is unchecked too.", "Hall_coefficient_at_295_K_for_assumed_scattering_1e-10_m3_C": {"r²SCAN": {"equal_mean_free_paths": -2.92, "equal_relaxation_times": -3.81}, "PBEsol": {"equal_mean_free_paths": -2.67, "equal_relaxation_times": -3.39}, "LAK": {"equal_mean_free_paths": -3.13, "equal_relaxation_times": -3.85}, "HSE06": {"equal_mean_free_paths": -3.17, "equal_relaxation_times": -3.86}, "r²SCAN with spin–orbit coupling": {"equal_mean_free_paths": -2.87, "equal_relaxation_times": -3.53}}, "its_mean_for_equal_paths": {"sign": "All 5 methods with a value have it negative, though they share that assumption.", "range_across_methods_1e-10_m3_C": 0.5, "as_percent_of_their_mean_size": 17.0}, "from_that_mean": {"r²SCAN": {"sign": "as of electrons", "Hall_density_1e22_per_cm3": 2.13, "Hall_density_per_atom": 0.39, "Hall_mobility_for_each_nm_of_path_cm2_V_s": 2.27}, "PBEsol": {"sign": "as of electrons", "Hall_density_1e22_per_cm3": 2.34, "Hall_density_per_atom": 0.428, "Hall_mobility_for_each_nm_of_path_cm2_V_s": 2.14}, "LAK": {"sign": "as of electrons", "Hall_density_1e22_per_cm3": 1.99, "Hall_density_per_atom": 0.364, "Hall_mobility_for_each_nm_of_path_cm2_V_s": 2.35}, "HSE06": {"sign": "as of electrons", "Hall_density_1e22_per_cm3": 1.97, "Hall_density_per_atom": 0.36, "Hall_mobility_for_each_nm_of_path_cm2_V_s": 2.39}, "r²SCAN with spin–orbit coupling": {"sign": "as of electrons", "Hall_density_1e22_per_cm3": 2.18, "Hall_density_per_atom": 0.398, "Hall_mobility_for_each_nm_of_path_cm2_V_s": 2.21}}, "by_band_in_r²SCAN_for_equal_paths": {"about": "The bands near the Fermi level, upwards in energy, but for those with next to no part. Two that a screw axis sticks together on a face of the zone count as one.", "bands": [{"percent_of_the_conductivity": 41.0, "part_of_the_mean_Hall_coefficient_1e-10_m3_C": -0.152}, {"percent_of_the_conductivity": 27.2, "part_of_the_mean_Hall_coefficient_1e-10_m3_C": -0.557}, {"percent_of_the_conductivity": 19.2, "part_of_the_mean_Hall_coefficient_1e-10_m3_C": -1.12}, {"percent_of_the_conductivity": 12.5, "part_of_the_mean_Hall_coefficient_1e-10_m3_C": -1.1}]}, "magnetoresistance": {"about": "The rise of the resistivity in a field, in % and to no finer than 0.001, for equal paths. It depends only on the field times the path. A mean is over fields and currents along x, y and z. These values have no lab check.", "transverse_mean": {"r²SCAN": {"100 T nm": 1.7, "1000 T nm": 36.0}, "PBEsol": {"100 T nm": 1.8, "1000 T nm": 38.0}, "LAK": {"100 T nm": 1.6, "1000 T nm": 33.0}, "HSE06": {"100 T nm": 1.5, "1000 T nm": 32.0}, "r²SCAN with spin–orbit coupling": {"100 T nm": 1.5, "1000 T nm": 35.0}}, "longitudinal_mean": {"r²SCAN": {"100 T nm": 0.31, "1000 T nm": 4.6}, "PBEsol": {"100 T nm": 0.36, "1000 T nm": 4.9}, "LAK": {"100 T nm": 0.3, "1000 T nm": 4.3}, "HSE06": {"100 T nm": 0.29, "1000 T nm": 4.3}, "r²SCAN with spin–orbit coupling": {"100 T nm": 0.27, "1000 T nm": 4.4}}}, "Fermi_surface": {"r²SCAN": {"rho_lambda_1e-16_ohm_m2": 12.9, "mean_speed_1e5_m_s": 5.51, "ballistic_conductance_1e15_S_m2": {"(001)": 0.616, "(110)": 0.567, "(111)": 0.568}}, "PBEsol": {"rho_lambda_1e-16_ohm_m2": 12.4, "mean_speed_1e5_m_s": 5.21, "ballistic_conductance_1e15_S_m2": {"(001)": 0.635, "(110)": 0.585, "(111)": 0.585}}, "LAK": {"rho_lambda_1e-16_ohm_m2": 13.3, "mean_speed_1e5_m_s": 5.58, "ballistic_conductance_1e15_S_m2": {"(001)": 0.594, "(110)": 0.548, "(111)": 0.549}}, "HSE06": {"rho_lambda_1e-16_ohm_m2": 13.2, "mean_speed_1e5_m_s": 6.28, "ballistic_conductance_1e15_S_m2": {"(001)": 0.597, "(110)": 0.551, "(111)": 0.552}}, "r²SCAN with spin–orbit coupling": {"rho_lambda_1e-16_ohm_m2": 13.0, "mean_speed_1e5_m_s": 5.44, "ballistic_conductance_1e15_S_m2": {"(001)": 0.612, "(110)": 0.562, "(111)": 0.564}}}, "at_0_K": {"Hall_coefficient_1e-10_m3_C": {"r²SCAN": {"equal_mean_free_paths": -2.93, "equal_relaxation_times": -3.83}}, "largest_change_of_a_component_with_finer_meshes_and_sheets_in_r²SCAN": {"equal_mean_free_paths": {"1e-10_m3_C": 0.008, "percent_of_the_largest_component": 0.3}, "equal_relaxation_times": {"1e-10_m3_C": 0.011, "percent_of_the_largest_component": 0.3}}}, "copper_calculated_likewise": {"Hall_coefficient_at_295_K_1e-10_m3_C": {"with_the_phonons'_scattering": {"r²SCAN": -0.399, "PBEsol": -0.389, "RPBE": -0.477}, "equal_mean_free_paths": {"r²SCAN": -0.357, "PBEsol": -0.358, "LAK": -0.35, "HSE06": -0.375}, "equal_relaxation_times": {"r²SCAN": -0.452, "PBEsol": -0.453, "LAK": -0.444, "HSE06": -0.472}}, "transverse_magnetoresistance_at_100_T_nm_percent": {"r²SCAN": 0.027, "PBEsol": 0.027, "LAK": 0.027, "HSE06": 0.028}}, "structure_in_r²SCAN": {"conventional_cell": {"lengths_A": [5.269, 5.269, 5.269], "angles_deg": [90.0, 90.0, 90.0]}, "primitive_vectors_A": [[5.269, 0.0, 0.0], [0.0, 5.269, 0.0], [0.0, 0.0, 5.269]], "fractional_sites": [["Nb", 0.25, 0.0, 0.5], ["Nb", 0.75, 0.0, 0.5], ["Nb", 0.5, 0.25, 0.0], ["Nb", 0.5, 0.75, 0.0], ["Nb", 0.0, 0.5, 0.25], ["Nb", 0.0, 0.5, 0.75], ["Te", 0.0, 0.0, 0.0], ["Te", 0.5, 0.5, 0.5]]}, "notes_on_the_results": {"doubts": ["In HSE06 the program warned of a possible lower state, with a gap or unpaired spins, though true metals can get that warning too. None was searched for."]}, "run_times": ["r²SCAN relaxation of the crystal, with a search for lower electronic states, in our DFT code (8 atoms): 25 s on 32 vCPUs (AMD EPYC).", "r²SCAN Fermi sheets at 295 K, with their orbits in a magnetic field, in our DFT code (8 atoms): 207 s on 16 vCPUs (AMD EPYC).", "r²SCAN Fermi sheets at 0 K, with their orbits in a magnetic field, in our DFT code, 2 runs (8 atoms): 15 to 23 s each on 16 vCPUs (AMD EPYC, Intel Xeon).", "PBEsol Fermi sheets at 295 K, with their orbits in a magnetic field, in our DFT code, in which at least one calculation stopped for want of memory: 115 s on 16 vCPUs (AMD EPYC 9755).", "PBEsol Fermi sheets at 295 K, with their orbits in a magnetic field, in our DFT code (8 atoms): 28 s on 16 vCPUs (AMD EPYC).", "LAK Fermi sheets at 295 K, with their orbits in a magnetic field, in our DFT code (8 atoms): 135 s on 16 vCPUs (AMD EPYC).", "HSE06 Fermi sheets at 295 K, with their orbits in a magnetic field, in our DFT code (8 atoms): 218 s on 16 vCPUs (Intel Xeon).", "r²SCAN with spin–orbit coupling Fermi sheets at 295 K, with their orbits in a magnetic field, in our DFT code (8 atoms): 69 s on 16 vCPUs (AMD EPYC).", "PBEsol Fermi sheets at 295 K, for the sum over their triangles, in our DFT code (8 atoms): 16 s on 16 vCPUs (Intel Xeon)."]}